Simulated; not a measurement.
{"film": "amorphous In–Zn oxide (In:Zn = 1:3)", "defect": "a proton", "series": "Protons in whole cells of amorphous In–Ga–Zn oxides, from film to film", "method": "Plane-wave PAW DFT in our DFT code, at the one k-point (¼, ¼, ¼) and at the film's own fixed lattice. r²SCAN found the structures, with the middle of a smooth cutoff at 330 eV in the searches and then at 540 eV. HSE06, DD-PBE0 and HISS are single points at those structures, at 510 eV. DD-PBE0 has 1/ε∞ = 0.252 of exact exchange, by the film's calculated ε∞, and HISS is a double range-separated hybrid. An even number of electrons was relaxed without spin, and then tested for a lower magnetic state in r²SCAN, but not in the hybrids. \"HSE06, relaxed\" has each structure converged again in HSE06. The search alone was at the k-point (½, ½, ½). A site is named by the metals about its O in the perfect film. The proton was relaxed from three starts on every O, and from more on the lower ones, with no anneal of the film. The hydride was relaxed in holes throughout the cell, and again about the lowest. A minimum or a hop wasn't kept if its atoms that move over 0.5 Å are 20 or more, and form a chain across the cell, and so join their own images. A glass can relax for good when it's disturbed. So at low or limiting minima the defect was undone and the film relaxed, and any gain of over 0.05 eV was added back there, and at each minimum that is nearer to that film than to the first. That test can miss a gain, so a low site may still owe some of its depth to one. It can also find a gain that a form hadn't taken, which puts that form too high. At −1, H was also searched throughout the cell as a hydroxyl beside two electrons that metals trap, mostly by drawing two metals together as the O between them made way. That search was at (¼, ¼, ¼), and passed over any form whose undoing left the glass itself lower. Each such form has its own correction for images. It had no hops, so how fast it arises is unknown. Hops between those minima were then tried in rounds, the likeliest to carry the flow first, by nudged elastic bands or from guessed saddles, and each saddle was converged and relaxed down both sides. It gets the lesser of their gains, and lies no lower than either. A converged elastic band also joins its own ends, at its top, and a low one that failed to was run longer, with twice the images. A band can step over a narrow saddle or a gain, or pass through a minimum or a hop that spans the cell, and so may join its ends too low. The search paired only minima whose O lie within 3.5 Å in the perfect film, and tried at most two hops between two O. But the film can shift two O together, so a last stage also allowed pairs whose O lie further apart, and any hop that was guessed to be low. It tried those that were likely to lower the way across, in up to six rounds. The long-range barrier is the top of the lowest way that was found from a site to its own periodic image, over the cell's lowest site, without the zero-point energy. The diffusivity D is that of one defect in equilibrium on the whole periodic network, as the mean of three axes. The search aims at the lowest way in any direction, so D is often that of one channel, which repeats from cell to cell. Rates are from harmonic transition-state theory with quantum modes and no thermal expansion, times Skodje and Truhlar's tunnelling factor for a parabolic barrier. A prefactor is one saddle's rate divided by exp(−barrier/kT), so it includes the zero-point energy, which the barrier leaves out. Every method's rate has r²SCAN's prefactor, in which any other mode within 15 cm⁻¹ of zero counts as 15. The modes are the whole cell's, at the search's settings. A site's share of the time includes its vibrations' free energy, and a rate from the lowest site counts only for that site's share. Only the sites and saddles that matter most were converged at 540 eV, and have their own hybrids and modes. The rest keep the search's energies, moved as those moved on average, though a hybrid can reorder them by a few tenths of an eV. A linear fit of ours, of the hybrids' energies to interatomic distances, then picked any further minima of charge +1 that a hybrid might put under the lowest, and up to three of those were converged too. One was passed over if it lay in another relaxed film, or if its own or a neighbour's undoing showed a gain in r²SCAN, or by that fit one of over half its depth in a hybrid. No value is the fit's. It also picked saddles to converge, where their assumed heights made a hybrid's way across seem too low or too high. A step's free energy is never taken as lower than that of either end. Where unconverged minima more than halved D in that way, the weightiest were converged too. A missed hop would make D too low, and a missed deeper site too high. A real film also has rarer and deeper sites than one cell, and other defects that trap, so fewer defects should move more slowly there. A formation energy has the Fermi level at the same method's conduction edge, with the atoms at rest, counts O from ½O₂ and H from ½H₂, and has Kumagai and Oba's correction for a charge's images, as the mean over the cell's converged structures at that charge. The level is the Fermi level at which the lowest forms that were found at the two charges tie, wherever they lie in the cell. It's counted from that edge, so one in the gap is negative. D at the edge is for the Fermi level at the conduction edge, if the proton freely becomes the cell's lowest hydride or, where that was searched, its lowest hydroxyl beside two trapped electrons, which are assumed not to move. It counts H's own three modes in each. A hydride can in fact hop, which may raise it by several decades where the (+1/−1) level is in the gap, while a lower form at −1 would lower it. In, Ga and Zn count as bonded to O within 2.65, 2.35 and 2.5 Å, and to H within 2.45, 2.2 and 2.25. A bond to O is broken or made if it passes that by 0.15 Å on both sides.", "film's_making": "The film is modelled by 7 cubic, periodic and stoichiometric cells of 153 atoms, with no surface and no hydrogen of their own. A learned potential cooled each from a melt, at 30 K/ps from 1,900 to 700 K, at no pressure. Most compositions were cooled more slowly, but those like this one then tend to crystallise. 3 more of this film's cells were dropped for beginning to crystallise. r²SCAN relaxed the cells to zero pressure, though a cube keeps a shear stress of about 1 GPa, and aged them: it put a vacancy (neutral, and +2) or a proton at each O, or a hydride beside each metal atom, relaxed, undid that and relaxed again, and kept any form that was over 0.04 eV lower with no O–O or metal–metal bond. A wider search can still find lower ones. A sputtered or ALD film isn't made so, and its structure may differ.", "known_errors": "In six cells of different compositions, r²SCAN's search went on with more starts at every O and about 70% more hops, but within its limits on which minima it pairs. That moved the barrier by at most 0.04 eV (3%), and D at 300 °C by at most 0.4 of a decade. An anneal by a learned potential, of 32 ps at up to 900 K, then led to a deeper site in two, by 0.12 and 0.18 eV (9 and 15% of the barrier, and about a decade in D), or in all six, by up to 0.5, if changes that span the cell count. In 14 cells the lowest site and the two weightiest saddles were converged again in a cell eight times as large, in r²SCAN at the lower cutoff and with no new search. The heights of 27 saddles moved by 0.12 eV (root mean square; 9% of the mean barrier), and by up to 0.3, while 1 didn't converge. None of those cells was of lowered density. Some of a site's depth in a hybrid may be a gain of the film's that r²SCAN lacks. The remaining tests were of single hops in such films. At the full cutoff and with opposite finite differences, 12 hops' r²SCAN prefactors moved by 0.08 of a decade (root mean square; 20%), but the harmonic approximation itself wasn't tested. At the same structures, 31 r²SCAN barriers differed in VASP by 0.05 eV (root mean square; 6%). Against the RPA at the same structures, 36 barriers of defects with H were on average 12% lower in r²SCAN, and 7 to 8% in HSE06 and DD-PBE0, while HISS's scattered by 12%. For 24 of bare vacancies, the root mean square difference was 5% in HSE06 and DD-PBE0, 10% in r²SCAN and 14% in HISS.", "lab_check": "For H⁺ in crystalline In₂O₃, HSE06's diffusivity at 450 °C was 6 times the measured one, within our bar of 30 times, but its activation energy was 44% (0.21 eV) too high, which misses our bar of 25%. In amorphous InGaZnO₄, HSE06's diffusivity (a geometric mean of eight cells) was off from four measured ones by a factor of 12 (from the logarithms' root mean square), within the bar of 30, being about 12 times too low at 100 °C and 19 times too high at 400. Its activation energy was 54% (0.44 eV) over the slope through those four, which misses the bar of 25%, and the other methods' were 46 to 68% over. The search was widened after the first comparison, in which HSE06 had a factor of 14 and 61%. The four are from one study, by way of a later paper's figure, of films rich in H whose ratio we took to be 1:1:1, and don't lie on one line: deuterium's slope up to 200 °C is 0.89 eV, and H's from 300 °C is 1.29. In crystalline ZnO, where we set no bar as measured slopes disagree, HSE06's diffusivity at 300 °C was about 85 times two measured ones, which traps may lower. Models of films' anneals and transistors' drift that were built on like calculations have missed their tests against measurements.", "cell": {"name": "cell 2", "atoms": "In18 Zn54 O81", "side_Å": 12.27, "film's_density_g/cm³": 6.03, "defects_per_cm³": "5e+20"}, "search": "372 relaxations and 370 tried hops (10 of them in the last stage) gave 330 minima and 311 saddles that were kept. Of those, 3 sites and 15 tops were converged at 540 eV and kept, which in r²SCAN at 300 °C have 100% of the defect's time and 49% of the resistance. The main ones are given.", "lowest_sites": [{"site": "O 83 (InZn3)", "hydrogen": [{"nearest_O_Å": 1.039, "next_O_Å": 1.45, "between_those_O_Å": 2.47, "nearest_O's_metals": "Zn at 1.95 Å (4 O), Zn at 2.11 Å (4 O), In at 2.19 Å (6 O)", "Bader_charge_e": 0.63}], "film's_change": {"furthest_move": "Zn by 1.20 Å", "move_over_0.5_Å": "4 Zn and 4 O", "bonds_broken": "1 In–O and 7 Zn–O", "bonds_made": "1 In–O and 5 Zn–O"}, "over_the_lowest_eV": {"r²SCAN": 0.0, "HSE06": 0.0, "DD-PBE0": 0.0, "HISS": 0.0, "HSE06, relaxed": 0.0}, "share_of_the_defect's_time_in_r²SCAN": {"100 °C": "69%", "400 °C": "58%"}}, {"site": "O 88 (InZn3)", "hydrogen": [{"nearest_O_Å": 1.057, "next_O_Å": 1.42, "between_those_O_Å": 2.45, "nearest_O's_metals": "Zn at 1.98 Å (4 O), Zn at 1.99 Å (4 O), In at 2.17 Å (5 O)", "Bader_charge_e": 0.63}], "film's_change": {"furthest_move": "Zn by 1.18 Å", "move_over_0.5_Å": "4 Zn and 4 O", "bonds_broken": "1 In–O and 7 Zn–O", "bonds_made": "1 In–O and 5 Zn–O"}, "over_the_lowest_eV": {"r²SCAN": 0.04, "HSE06": 0.05, "DD-PBE0": 0.05, "HISS": 0.08, "HSE06, relaxed": 0.05}, "share_of_the_defect's_time_in_r²SCAN": {"100 °C": "30%", "400 °C": "37%"}}], "lowest_way_across_in_r²SCAN": {"steps": 25, "sites": "O 91 (Zn4), O 115 (InZn3), O 111 (In2Zn2), O 120 (In2Zn2), O 108 (Zn4), O 150 (Zn4), O 73 (InZn4), O 85 (InZn3), O 81 (InZn2), O 140 (Zn4), O 112 (InZn3), O 102 (InZn3), O 134 (InZn3), O 91 (Zn4)"}, "limiting_steps": [{"step": "the proton turns on its O", "top": "a saddle", "sites": ["Zn4"], "H_moves_Å": 2.45, "film's_change": {"furthest_move": "Zn by 0.86 Å", "move_over_0.5_Å": "3 Zn and 1 O", "bonds_broken": "1 Zn–O", "bonds_made": "3 Zn–O"}, "hydrogen": [{"nearest_O_Å": 0.966, "next_O_Å": 2.3, "between_those_O_Å": 3.07, "nearest_O's_metals": "Zn at 1.97 Å (4 O), Zn at 2.03 Å (4 O), Zn at 2.30 Å (5 O)", "Bader_charge_e": 0.53}], "atoms_within_3.5_Å_of_the_moving_H_xyz": "H 0.00 0.00 0.00; O 0.92 0.26 -0.11; Zn -1.82 0.93 -0.63; Zn 1.51 -1.38 0.94; O -1.68 0.49 1.49; O 0.22 -2.46 -0.04; Zn 1.12 2.20 0.18; Zn 1.62 0.47 -2.29; In -1.09 -1.29 2.43; O -1.37 1.08 -2.57; O -1.44 2.75 -0.12; O 0.79 -1.26 -2.85; Zn -1.14 -0.89 -2.88; O 1.15 2.41 -1.82; O 1.01 -1.27 2.85; Zn -1.71 -2.86 -0.46", "imaginary_wavenumber_cm⁻¹": 237, "over_the_lowest_site_eV": {"r²SCAN": 1.48, "HSE06": 1.47, "DD-PBE0": 1.47, "HISS": 1.42, "HSE06, relaxed": 1.46}, "prefactor_from_r²SCAN's_lowest_site_THz": {"100 °C": 35.0, "200 °C": 48.0, "300 °C": 59.0, "400 °C": 70.0}, "share_of_the_network's_resistance_in_r²SCAN": {"100 °C": "15%", "400 °C": "12%"}, "sets_the_barrier_in": ["r²SCAN"]}, {"step": "the proton moves to another O", "top": "a saddle", "sites": ["In2Zn2", "InZn4"], "H_moves_Å": 2.09, "film's_change": {"furthest_move": "Zn by 0.87 Å", "move_over_0.5_Å": "1 Zn", "bonds_broken": "3 Zn–O", "bonds_made": "1 Zn–O"}, "hydrogen": [{"nearest_O_Å": 1.154, "next_O_Å": 1.31, "between_those_O_Å": 2.46, "nearest_O's_metals": "Zn at 2.07 Å (4 O), In at 2.15 Å (6 O), Zn at 2.19 Å (5 O), In at 2.52 Å (6 O)", "Bader_charge_e": 0.59}], "atoms_within_3.5_Å_of_the_moving_H_xyz": "H 0.00 0.00 0.00; O 0.41 0.54 -0.93; O -0.33 -0.81 0.98; Zn 1.87 -0.82 -0.02; In -1.59 0.93 -1.61; Zn -1.63 0.37 1.87; O 2.08 0.61 1.35; Zn 1.75 1.90 -0.13; In -1.06 -2.41 -0.19; O -1.90 1.83 0.65; O 1.09 -2.54 -0.77; O -1.47 -1.40 -2.05; Zn 0.94 -0.31 2.93; Zn 0.29 -1.75 -2.78", "imaginary_wavenumber_cm⁻¹": 645, "over_the_lowest_site_eV": {"r²SCAN": 1.59, "HSE06": 1.71, "DD-PBE0": 1.72, "HISS": 1.8, "HSE06, relaxed": 1.69}, "prefactor_from_r²SCAN's_lowest_site_THz": {"100 °C": 1200.0, "200 °C": 680.0, "300 °C": 480.0, "400 °C": 390.0}, "share_of_the_network's_resistance_in_r²SCAN": {"100 °C": "8%", "400 °C": "3%"}}, {"step": "the proton turns on its O", "top": "a saddle", "sites": ["Zn4"], "H_moves_Å": 2.33, "film's_change": {"furthest_move": "Zn by 0.50 Å"}, "hydrogen": [{"nearest_O_Å": 0.964, "next_O_Å": 1.93, "between_those_O_Å": 2.81, "nearest_O's_metals": "Zn at 1.94 Å (4 O), Zn at 1.98 Å (4 O), Zn at 2.33 Å (5 O)", "Bader_charge_e": 0.53}], "atoms_within_3.5_Å_of_the_moving_H_xyz": "H 0.00 0.00 0.00; O -0.49 -0.83 -0.02; O 0.43 1.68 0.86; Zn 0.47 1.33 -1.34; Zn -0.06 0.05 2.09; Zn 0.28 -2.27 -1.07; Zn -2.38 -0.81 0.56; O 2.03 0.27 -1.79; O -1.25 0.86 -2.34; O -2.02 0.53 1.91; Zn -1.45 2.22 1.00; O 2.06 -2.24 -0.08; O -0.18 -1.91 2.43; Zn 3.22 -0.63 -0.39; Zn 1.57 -2.52 1.83", "imaginary_wavenumber_cm⁻¹": 196, "over_the_lowest_site_eV": {"r²SCAN": 1.49, "HSE06": 1.53, "DD-PBE0": 1.53, "HISS": 1.53, "HSE06, relaxed": 1.52}, "prefactor_from_r²SCAN's_lowest_site_THz": {"100 °C": 24.0, "200 °C": 29.0, "300 °C": 34.0, "400 °C": 38.0}, "share_of_the_network's_resistance_in_r²SCAN": {"100 °C": "7%", "400 °C": "4%"}}, {"step": "the proton moves to another O, with its O–H bond whole at the top", "top": "a saddle", "sites": ["InZn3", "InZn4"], "H_moves_Å": 3.05, "film's_change": {"furthest_move": "O by 0.71 Å", "move_over_0.5_Å": "1 O", "bonds_broken": "1 In–O and 1 Zn–O"}, "hydrogen": [{"nearest_O_Å": 0.981, "next_O_Å": 1.99, "between_those_O_Å": 2.76, "nearest_O's_metals": "Zn at 1.93 Å (4 O), Zn at 2.00 Å (4 O), Zn at 2.42 Å (5 O)", "Bader_charge_e": 0.6}], "atoms_within_3.5_Å_of_the_moving_H_xyz": "H 0.00 0.00 0.00; O -0.74 0.56 -0.32; O 1.16 -1.38 -0.84; Zn 2.09 0.32 -0.55; O 0.82 0.17 2.04; Zn -0.13 0.62 -2.22; Zn -2.23 -0.65 -0.12; Zn -0.97 0.80 2.08; O 1.53 2.21 0.13; O 1.75 0.62 -2.55; Zn 1.53 1.94 2.15; Zn -0.16 3.27 0.24; O 0.48 -2.72 1.93; O -3.12 0.37 1.38; O -1.13 2.71 1.86; O -2.41 -2.51 0.00", "imaginary_wavenumber_cm⁻¹": 174, "over_the_lowest_site_eV": {"r²SCAN": 1.49, "HSE06": 1.51, "DD-PBE0": 1.51, "HISS": 1.43, "HSE06, relaxed": 1.5}, "prefactor_from_r²SCAN's_lowest_site_THz": {"100 °C": 2.8, "200 °C": 4.1, "300 °C": 5.2, "400 °C": 6.2}, "share_of_the_network's_resistance_in_r²SCAN": {"100 °C": "0%", "400 °C": "1%"}, "sets_the_barrier_in": ["HSE06", "DD-PBE0", "HSE06, relaxed"]}, {"step": "the proton moves to another O", "top": "a saddle", "sites": ["InZn3", "In2Zn2"], "H_moves_Å": 1.75, "film's_change": {"furthest_move": "O by 0.58 Å", "move_over_0.5_Å": "1 O and 1 Zn", "bonds_broken": "1 Zn–O", "bonds_made": "2 Zn–O"}, "hydrogen": [{"nearest_O_Å": 1.233, "next_O_Å": 1.26, "between_those_O_Å": 2.46, "nearest_O's_metals": "Zn at 1.98 Å (4 O), In at 2.15 Å (6 O)", "Bader_charge_e": 0.6}], "atoms_within_3.5_Å_of_the_moving_H_xyz": "H 0.00 0.00 0.00; O -0.45 -1.04 -0.48; O 0.84 0.90 0.29; In 1.10 -0.57 -1.89; In 0.27 1.64 2.19; Zn -1.21 -1.81 1.82; O -2.04 1.91 -1.11; Zn -2.10 -1.91 -1.15; Zn 1.20 2.80 -0.51; In 2.32 -1.79 1.13; O -1.79 1.84 1.88; Zn -3.01 0.97 0.54; O -2.83 -0.87 1.27; O 2.81 -1.35 -0.83; O 0.68 -2.14 2.34; O -0.37 0.29 -3.23; Zn -2.29 0.54 -2.54", "imaginary_wavenumber_cm⁻¹": 1221, "over_the_lowest_site_eV": {"r²SCAN": 1.36, "HSE06": 1.43, "DD-PBE0": 1.44, "HISS": 1.52, "HSE06, relaxed": 1.42}, "prefactor_from_r²SCAN's_lowest_site_THz": {"100 °C": 5100.0, "200 °C": 1700.0, "300 °C": 990.0, "400 °C": 710.0}, "share_of_the_network's_resistance_in_r²SCAN": {"100 °C": "0%", "400 °C": "0%"}, "sets_the_barrier_in": ["HISS"]}], "long-range_barrier_eV": {"r²SCAN": 1.48, "HSE06": 1.51, "DD-PBE0": 1.51, "HISS": 1.52, "HSE06, relaxed": 1.5}, "its_range_across_methods": {"eV": 0.04, "percent_of_their_mean": 3}, "that_barrier_plus_the_lowest_site's_formation_energy_eV": {"r²SCAN": -0.1, "HSE06": 0.07, "DD-PBE0": 0.37, "HISS": 0.4, "HSE06, relaxed": 0.1}, "level_(+1/−1)_between_the_lowest_forms,_with_H⁻_alone_at_−1,_from_the_conduction_edge_eV": {"r²SCAN": 1.39, "HSE06": 1.24, "DD-PBE0": 0.93, "HISS": 0.84, "HSE06, relaxed": 1.21}, "that_level_with_the_lower_of_H⁻_and_a_hydroxyl_beside_two_trapped_electrons_eV": {"r²SCAN": 1.17, "HSE06": 0.97, "DD-PBE0": 0.66, "HISS": 0.6, "HSE06, relaxed": 0.94}, "methods_agree_on_that_one's_sign": true, "note_on_it": "In r²SCAN it rests on a shallow trap, whose electrons the band may take in a larger cell.", "diffusivity": {"100 °C": {"log10_of_D_in_cm²/s": {"r²SCAN": -20.3, "HSE06": -20.7, "DD-PBE0": -20.8, "HISS": -20.7, "HSE06, relaxed": -20.6}, "range_in_decades": 0.5, "log10_of_D_at_the_edge": "the same", "proton's_over_deuteron's_in_r²SCAN": 1.3}, "200 °C": {"log10_of_D_in_cm²/s": {"r²SCAN": -16.1, "HSE06": -16.4, "DD-PBE0": -16.5, "HISS": -16.5, "HSE06, relaxed": -16.3}, "range_in_decades": 0.4, "log10_of_D_at_the_edge": "the same", "proton's_over_deuteron's_in_r²SCAN": 1.2}, "300 °C": {"log10_of_D_in_cm²/s": {"r²SCAN": -13.3, "HSE06": -13.6, "DD-PBE0": -13.7, "HISS": -13.7, "HSE06, relaxed": -13.5}, "range_in_decades": 0.4, "log10_of_D_at_the_edge": "the same", "proton's_over_deuteron's_in_r²SCAN": 1.2}, "400 °C": {"log10_of_D_in_cm²/s": {"r²SCAN": -11.4, "HSE06": -11.6, "DD-PBE0": -11.7, "HISS": -11.7, "HSE06, relaxed": -11.6}, "range_in_decades": 0.3, "log10_of_D_at_the_edge": "the same", "proton's_over_deuteron's_in_r²SCAN": 1.2}}, "Arrhenius_fit_of_D": {"activation_energy_eV": {"r²SCAN": 1.48, "HSE06": 1.51, "DD-PBE0": 1.51, "HISS": 1.49, "HSE06, relaxed": 1.5}, "log10_of_D0_in_cm²/s": {"r²SCAN": -0.4, "HSE06": -0.4, "DD-PBE0": -0.4, "HISS": -0.6, "HSE06, relaxed": -0.4}}, "notes": ["The defect was undone at 73 minima of charge +1, and the film gained under 0.05 eV at each.", "At 1 of these sites and saddles the modes failed, or didn't suit a minimum or a saddle, so the others' stand in."], "run_times": ["rough r²SCAN relaxations of a search, in our DFT code, 67 runs (153 atoms): 40 to 245 s each on 4 vCPUs (AMD EPYC, Intel Xeon).", "rough r²SCAN searches for saddles, from guesses or nudged elastic bands, with their descents, in our DFT code, 120 runs (154 atoms): 486 to 3,981 s each on 4 vCPUs (AMD EPYC, Intel Xeon).", "rough r²SCAN searches for saddles, from guesses or nudged elastic bands, with their descents, in our DFT code, 10 runs (154 atoms): 101 to 323 s each on 8 vCPUs (AMD EPYC).", "rough r²SCAN relaxations of a search, in our DFT code, 12 runs (153 atoms): 20 to 64 s each on 8 vCPUs (AMD EPYC, Intel Xeon).", "r²SCAN relaxation and single point, in our DFT code, 3 runs (154 atoms): 12 s each on one H200.", "single points in HSE06, DD-PBE0, HISS, with the search for lower states, in our DFT code, 12 runs (154 atoms): 32 to 46 s each on one H200.", "HSE06 relaxation and single point, in our DFT code, 3 runs (154 atoms): 17 to 25 s each on one H200.", "the whole cell's rough r²SCAN force constants, by finite differences, in our DFT code, 12 runs (154 atoms): 96 to 138 s each on one H200.", "r²SCAN saddle search and single point, in our DFT code, 9 runs (154 atoms): 11 to 19 s each on one H200.", "HSE06 saddle search and single point, in our DFT code, 9 runs (154 atoms): 21 to 39 s each on one H200.", "the molecule H₂ in each method, in our DFT code (2 atoms): 55 s on one H200.", "r²SCAN saddle search and single point, in our DFT code, 6 runs (154 atoms): 163 to 276 s each on 8 vCPUs (AMD EPYC).", "single points in HSE06, DD-PBE0, HISS, with the search for lower states, in our DFT code, 6 runs (154 atoms): 38 to 54 s each on one H100.", "HSE06 saddle search and single point, in our DFT code, 6 runs (154 atoms): 26 to 36 s each on one H100.", "the whole cell's rough r²SCAN force constants, by finite differences, in our DFT code, 6 runs (154 atoms): 116 to 145 s each on one H100."]}